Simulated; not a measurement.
{"formula": "MnWO4", "space_group": "I-4m2", "property": "magnetocrystalline anisotropy and orbital moments", "method": {"name": "r²SCAN with spin–orbit coupling, by second variation with a local stand-in for r²SCAN's exchange–correlation kernel in the spins' response", "program": "dft", "known_error": "On 20 ferromagnetic metals in our tests, given their measured structures and orders, it had the measured easy direction for 15 and the anisotropy constant within a factor of two for 10, but another order can reverse its sign."}, "notes": ["The finest k-mesh has 2,048 points, with 96 empty bands and a smearing of 0.1 eV.", "In the calculated order, spins are opposed in all of the Mn–Mn pairs at 3.82 Å and in none at 5.40 Å. The real crystal's pattern can be another.", "The remaining notes are on the crystal's structure and ground state.", "r²SCAN+U can choose the wrong magnetic order, or give one to a crystal that really has none."], "caution": "The crystal's structure or ground state is in some doubt; see the notes after the results.", "structure": {"cell": {"a": 3.816, "c": 11.004}, "sites": [["Mn", "2a", 0, 0, 0], ["W", "2c", 0, 0.5, 0.25], ["O", "4e", 0, 0, 0.2393], ["O", "4f", 0, 0.5, 0.0778]], "relaxed_in": "r²SCAN+U (U = 1.7 eV on Mn and 3 eV on W)", "starting_structure": "a calculated one from the Alexandria database"}, "values": {"anisotropy_constant_MJ_per_m3": null}, "ground_state": {"method": "r²SCAN+U", "program": "dft", "energy_above_hull_meV_per_atom": 123, "magnetic_order": "antiferromagnetic"}, "notes_on_the_results": {"notes": ["None of the figures below is given as a value, since it is an oxide or a halide that comes out as a metal, which is often false and then spoils the anisotropy.", "Spin–orbit coupling is added to the collinear state by second variation. In r²SCAN the spin moments within atomic spheres are Mn ±4.06 μB. This calculation leaves out the U, so its moments and gap differ from the ground state's.", "The easiest direction comes out as c. Spins along [110] cost 0.59 meV per magnetic atom more, and along [1 −1 0], the hardest, 0.60. The barrier between the first two is K = 1.18 MJ/m³. The order has less symmetry than the crystal, and this is for the domain whose spins are reversed by the shortest step along [1 −1 1] and kept by that along [111].", "Orbital moments within atomic spheres, in second variation, with the spins along c and then along [110], and positive where parallel to the atom's spin: Mn −0.010 and −0.003 μB.", "The remaining notes are on the crystal's structure and ground state.", "The crystal lies 123 meV per atom above another structure of this formula, a measured one (COD 9013908) in space group P2/c.", "The crystal comes out as a metal with its U, which suits insulators: a U favours moments, and an order of charges or orbitals that would open a gap can be missed."]}, "run_times": {"this_property": ["r²SCAN single point with force-theorem magnetic anisotropy, 2 runs (12 atoms, 256 k-points, spin-polarised): 72 s and 3.1 min (2,048-point k-mesh for the non-self-consistent bands) on 16 vCPUs (Intel Xeon).", "pymatgen, Ewald sums of magnetic dipoles: 1 s on 4 vCPUs (AMD EPYC).", "Together these used 68 vCPU-minutes."]}}